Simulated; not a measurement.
{"formula": "LiY2OsO6", "space_group": "P2_1/c", "property": "refractive index and optical absorption", "method": {"name": "r²SCAN by independent particles, moved to HSE06's gap, without excitons, local fields, phonons or spin–orbit coupling", "program": "dft", "known_error": "We have no test on magnets, and in our tests on 54 other crystals with direct gaps over 1.2 eV, it missed the refractive index measured below the gap by 3% on average."}, "notes": ["In a magnet one shift for all transitions is crude, and those within an ion's own shell, which colour many such crystals, are missing. If p, d or f levels of Os form a band edge, spin–orbit coupling mixes them, which can brighten a weak or forbidden transition, though not one that parity forbids, and can shrink the spread between polarisations.", "Spin–orbit coupling, which is left out, may change the gap and this spectrum.", "The onsets share the error of HSE06's gap. In our one test on a magnet of a 4d or 5d metal HSE06's gap was about 2 eV wider than the measured one, and in 44 magnetic insulators of 3d metals it missed by 0.7 eV on average.", "The remaining notes are on the crystal's structure and ground state.", "A non-collinear magnetic order, of which none was calculated, may be lower.", "With spin–orbit coupling a gap in r²SCAN is usually too narrow, so it needn't be nearer the real one than the gap without.", "The magnetic orders were compared without spin–orbit coupling, which is strong on Os, and can change which is lowest.", "r²SCAN can choose the wrong magnetic order, or give one to a crystal that really has none."], "caution": "The crystal's structure or ground state is in some doubt; see the notes after the results.", "structure": {"cell": {"a": 5.278, "b": 5.688, "c": 9.164, "beta": 124.12}, "sites": [["Li", "2a", 0, 0, 0], ["Y", "4e", 0.2256, 0.0774, 0.7475], ["Os", "2d", 0.5, 0, 0.5], ["O", "4e", 0.1404, 0.1817, 0.4448], ["O", "4e", 0.2623, 0.706, 0.4359], ["O", "4e", 0.3761, 0.0455, 0.2563]], "relaxed_in": "r²SCAN", "starting_structure": "a calculated one from the Open Quantum Materials Database"}, "values": {"refractive_index_at_long_wavelengths": 2.18, "electronic_permittivity": 4.77, "refractive_index_at_589_nm": 2.29, "refractive_index_at_589_nm_by_polarisation": {"at 5° from c": 2.22, "at 36° from a": 2.28, "at 16° from b": 2.38}, "birefringence_at_long_wavelengths": 0.099, "birefringence_at_589_nm": 0.152, "abbe_number": null, "onset_of_direct_absorption_at_1_per_μm_eV": 2.67, "onset_above_band_gap_eV": 0.22, "onset_of_direct_absorption_at_10_per_μm_eV": 2.92, "direct_absorption_at_589_nm_per_μm": 0, "efficiency_of_an_ideal_solar_cell_0.5_μm_thick_by_direct_absorption_percent": 8.3}, "ground_state": {"method": "r²SCAN", "program": "dft", "energy_above_hull_meV_per_atom": 0, "magnetic_order": "antiferromagnetic"}, "notes_on_the_results": {"notes": ["Every transition is moved up by 1.22 eV, which makes the least direct gap 2.45 eV, as in HSE06. That is also its band gap.", "The transition across r²SCAN's least direct gap is weak: its Kane energy 2|p|²/m is 0.01 eV, as a mean over polarisations. No transition at that point up to 3.0 eV higher has a mean Kane energy of 1 eV.", "Some polarisation reaches 1 per μm at 2.64 eV, and at 2.74 eV all of them do, a spread of 0.11 eV. The first polarisation lies at 44° from b and the last at 40° from a, 85° apart.", "Up to 9 eV, the mean ε₂, smoothed by 0.1 eV, has peaks of 2.8 at 3.0 eV and 5.3 at 5.0 eV.", "The mean index rises by 0.1518 from 656 to 486 nm, for an Abbe number of 8.5, which doesn't count, since the crystal absorbs at or near those wavelengths.", "Sunlight (AM1.5G) offers 6.8 mA/cm² above the band gap of 2.45 eV, of which a film 500 nm thick on a mirror, with no reflection at its front, absorbs 4.2. With only the radiative loss of a perfect absorber with that gap, a film's efficiency would be 8.3%.", "The remaining notes are on the crystal's structure and ground state.", "The ground state's band edges weren't searched for again with spin–orbit coupling, so its gap with that may be too wide.", "Without a U, the gap in r²SCAN of a compound with moments on an open d shell can be several times too narrow."]}, "run_times": {"this_property": ["HSE06 single point with band energies (40 atoms, 16 k-points, bands at 1 k-point, spin-polarised): 45 s on 16 vCPUs (AMD EPYC).", "r²SCAN single point with independent-particle optics (40 atoms, 96 k-points, 319 bands, k·p interpolation between the k-points, spin-polarised): 9.1 min on 16 vCPUs (Intel Xeon).", "r²SCAN single point with independent-particle optics (40 atoms, 96 k-points, 1 k-point for the optics, 110 empty bands, spin-polarised): 46 s on 16 vCPUs (AMD EPYC).", "Together these used 2.8 vCPU-hours."]}}